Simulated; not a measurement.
{"formula": "InGaBr4", "space_group": "P2/c", "property": "band gap", "method": {"name": "HSE06, without phonons or spin–orbit coupling, but for the values that name the coupling", "program": "dft", "known_error": "In our tests on 31 oxides and halides of Zn, Cd, Ga, In, Ge, Sn or Sb, HSE06's gap was nearly always narrower than the measured one, by 0.55 eV on average."}, "notes": ["HSE06's band edges were sought on its k-mesh, at points where the ground state's bands lie at or near their edges, and where its own levels pointed to a narrower gap. So a place that symmetry doesn't fix is usually taken from those bands, and is only rough.", "Coordinates of k are in the reciprocal axes of the conventional cell."], "structure": {"cell": {"a": 8.679, "b": 7.332, "c": 13.027, "beta": 106.3}, "sites": [["In", "2e", 0, 0.0888, 0.25], ["In", "2f", 0.5, 0.6211, 0.25], ["Ga", "4g", 0.2843, 0.2127, 0.047], ["Br", "4g", 0.1531, 0.4267, 0.1264], ["Br", "4g", 0.1993, 0.2622, 0.8612], ["Br", "4g", 0.21, 0.0798, 0.5858], ["Br", "4g", 0.4394, 0.2598, 0.3921]], "relaxed_in": "r²SCAN+rVV10", "starting_structure": "a calculated one from the Materials Project"}, "values": {"band_gap_eV": 3.54, "gap_type": "indirect", "valence_top_at": "Γ", "conduction_bottom_at": "near k = (0.26, 0, 0.01)", "least_direct_gap_eV": 3.63, "least_direct_gap_at": "near k = (0.17, 0, 0)", "band_gap_with_spin_orbit_eV": 3.53}, "ground_state": {"method": "r²SCAN+rVV10", "program": "dft", "energy_above_hull_meV_per_atom": 0, "band_gap_eV": 2.95, "magnetic_order": "none"}, "notes_on_the_results": {"notes": ["At their nearest, the two edges' k-points lie 0.20 Å⁻¹ apart.", "The gap with spin–orbit coupling is HSE06's, less the 0.01 eV that the coupling takes from the gap in r²SCAN on this structure."]}, "run_times": {"this_property": ["HSE06 single point with band energies (24 atoms, 12 k-points, bands at 8 k-points): 51 s on 32 vCPUs (AMD EPYC).", "r²SCAN single point (24 atoms, 12 k-points): 14 s on 4 vCPUs (AMD EPYC).", "r²SCAN single point (24 atoms, 60 k-points): 13 s on 16 vCPUs (AMD EPYC).", "r²SCAN single point with band energies, 2 runs (24 atoms, 12 k-points): 12 s (bands at 17 k-points) and 27 s (bands at 59 k-points) on 16 vCPUs (AMD EPYC).", "r²SCAN+SOC single point with band energies (24 atoms, 12 k-points, with a search for the band edges over many further k-points): 36 s on 16 vCPUs (AMD EPYC).", "Together these used 52 vCPU-minutes.", "Of these, the runs added for a study of the band edges with spin–orbit coupling (methods run: r²SCAN, r²SCAN+SOC) used 24 vCPU-minutes.", "A calculation may also rest on runs that weren't added for it."]}}